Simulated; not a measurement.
{"series": "Exchange of OtBu in M(OtBu)2 with H2O, in the gas", "what_changes": "the central atom, M", "about": "These values are gathered from the members' own records, and the series may have further members that aren't given here. A pair of members is compared in the methods that have both. The methods disagree on it if two put it in opposite orders, each by more than any stated margin, and it's otherwise too close to tell if one is within that margin. Signs are counted likewise. A percentage is null where the mean size is within the margin. Agreement between methods doesn't show that they're right.", "quantities": [{"quantity": "the reaction's enthalpy at 298 K, in kJ/mol", "methods_and_checks": ["Single points, in Gaussian bases, on PBE0-D3(BJ) structures, with shared vibrational and spin–orbit terms. CCSD(T) is in a triple-zeta basis, with MP2's correction to quadruple zeta. A member may never have been made. The check that follows covers only the members that are marked as within it. On 30 measured exchange enthalpies (nearly all the mean, per ligand, of replacing all of a centre's halides, methyls or hydrides with HF or water), ωB97M-V is off by a mean of 5 kJ/mol (11%), and passes the marks that were set beforehand."], "members": [{"member": "Mg(OtBu)2", "ωB97M-V": 0.2, "PBE0-D3(BJ)": 2.3, "r²SCAN-D4": 1.2, "ωB97M(2)": 1.7, "CCSD(T)": 5.5}, {"member": "Zn(OtBu)2", "ωB97M-V": 0.6, "PBE0-D3(BJ)": 1.3, "r²SCAN-D4": 2.4, "ωB97M(2)": 3.3, "CCSD(T)": 9.1}, {"member": "Se(OtBu)2", "ωB97M-V": 14.2, "PBE0-D3(BJ)": 13.5, "r²SCAN-D4": 14.5, "ωB97M(2)": 17.5, "CCSD(T)": 19.7}, {"member": "Te(OtBu)2", "ωB97M-V": 10.7, "PBE0-D3(BJ)": 10.7, "r²SCAN-D4": 10.0, "ωB97M(2)": 13.7, "CCSD(T)": 16.3}], "agreement": {"margin": 4.0, "all methods": {"on_each_member's_sign": {"agree": 2, "disagree": 0, "too_close_to_tell": 2}, "on_each_pair's_order": {"agree": 4, "disagree": 0, "too_close_to_tell": 2}}, "PBE0-D3(BJ) against ωB97M-V": {"on_each_member's_sign": {"agree": 2, "disagree": 0, "too_close_to_tell": 2}, "on_each_pair's_order": {"agree": 4, "disagree": 0, "too_close_to_tell": 2}, "mean_difference": 0.525, "mean_absolute_difference_as_percent_of_the_mean_size": 13.6, "mean_absolute_difference_in_changes_between_members_as_percent_of_their_mean_size": 17.5}, "r²SCAN-D4 against ωB97M-V": {"on_each_member's_sign": {"agree": 2, "disagree": 0, "too_close_to_tell": 2}, "on_each_pair's_order": {"agree": 4, "disagree": 0, "too_close_to_tell": 2}, "mean_difference": 0.6, "mean_absolute_difference_as_percent_of_the_mean_size": 14.8, "mean_absolute_difference_in_changes_between_members_as_percent_of_their_mean_size": 15.7}, "ωB97M(2) against ωB97M-V": {"on_each_member's_sign": {"agree": 2, "disagree": 0, "too_close_to_tell": 2}, "on_each_pair's_order": {"agree": 4, "disagree": 0, "too_close_to_tell": 2}, "mean_difference": 2.62, "mean_absolute_difference_as_percent_of_the_mean_size": 40.9, "mean_absolute_difference_in_changes_between_members_as_percent_of_their_mean_size": 10.9}, "CCSD(T) against ωB97M-V": {"on_each_member's_sign": {"agree": 2, "disagree": 0, "too_close_to_tell": 2}, "on_each_pair's_order": {"agree": 4, "disagree": 0, "too_close_to_tell": 2}, "mean_difference": 6.23, "mean_absolute_difference_as_percent_of_the_mean_size": 96.9, "mean_absolute_difference_in_changes_between_members_as_percent_of_their_mean_size": 18.6}}}, {"quantity": "the saddle point's enthalpy over the separate reactants at 298 K, in kJ/mol", "methods_and_checks": ["Single points, in Gaussian bases, on PBE0-D3(BJ) structures, with shared vibrational and spin–orbit terms. CCSD(T) is in a triple-zeta basis, with MP2's correction to quadruple zeta. A member may never have been made. The check that follows covers only the members that are marked as within it. A check on 9 measured activation energies (of β-hydride elimination from alkyls of B, Al and Ga, and of the decay of SiH4, Si2H6 and GeH4) missed its marks, as only 5 gave a saddle in PBE0. With ωB97M-V added for such saddles, 9 of the same cases give one, and ωB97M-V is off by a mean of 10 kJ/mol (6.3%), and most on Si2H6, whose saddle lies under its products. Its changes between like molecules are 83% off, and too few are clear for a verdict. Any complex of the two reactants isn't calculated here. Where a Lewis acid meets a base such as NH3 or H2O, the barrier from their complex can be higher by 100 kJ/mol or more."], "members": [{"member": "Mg(OtBu)2", "note": "The saddle lies below the separate reactants, which first bind to each other. In enthalpy the saddle lies below the separate products, so parting those takes more than this barrier.", "ωB97M-V": -81.2, "PBE0-D3(BJ)": -89.9, "r²SCAN-D4": -94.1, "ωB97M(2)": -79.9, "CCSD(T)": -79.5}, {"member": "Zn(OtBu)2", "note": "The saddle lies below the separate reactants, which first bind to each other. In enthalpy the saddle lies below the separate products, so parting those takes more than this barrier.", "ωB97M-V": -24.1, "PBE0-D3(BJ)": -28.0, "r²SCAN-D4": -30.7, "ωB97M(2)": -20.2, "CCSD(T)": -26.6}, {"member": "Se(OtBu)2", "ωB97M-V": 132.3, "PBE0-D3(BJ)": 125.2, "r²SCAN-D4": 112.4, "ωB97M(2)": 135.6, "CCSD(T)": 138.9}, {"member": "Te(OtBu)2", "note": "PBE0-D3(BJ) gave no saddle here that could be followed down to both sides, so for this barrier the structures and vibrations of the saddle and the reactants are ωB97M-V's.", "ωB97M-V": 58.7, "PBE0-D3(BJ)": 52.2, "r²SCAN-D4": 44.7, "ωB97M(2)": 62.6, "CCSD(T)": 64.0}], "agreement": {"margin": 4.0, "all methods": {"on_each_member's_sign": {"agree": 4, "disagree": 0}, "on_each_pair's_order": {"agree": 6, "disagree": 0}}, "PBE0-D3(BJ) against ωB97M-V": {"on_each_member's_sign": {"agree": 4, "disagree": 0}, "on_each_pair's_order": {"agree": 6, "disagree": 0}, "mean_difference": -6.55, "mean_absolute_difference_as_percent_of_the_mean_size": 8.8, "mean_absolute_difference_in_changes_between_members_as_percent_of_their_mean_size": 2.1}, "r²SCAN-D4 against ωB97M-V": {"on_each_member's_sign": {"agree": 4, "disagree": 0}, "on_each_pair's_order": {"agree": 6, "disagree": 0}, "mean_difference": -13.3, "mean_absolute_difference_as_percent_of_the_mean_size": 18.0, "mean_absolute_difference_in_changes_between_members_as_percent_of_their_mean_size": 5.7}, "ωB97M(2) against ωB97M-V": {"on_each_member's_sign": {"agree": 4, "disagree": 0}, "on_each_pair's_order": {"agree": 6, "disagree": 0}, "mean_difference": 3.1, "mean_absolute_difference_as_percent_of_the_mean_size": 4.2, "mean_absolute_difference_in_changes_between_members_as_percent_of_their_mean_size": 1.2}, "CCSD(T) against ωB97M-V": {"on_each_member's_sign": {"agree": 4, "disagree": 0}, "on_each_pair's_order": {"agree": 6, "disagree": 0}, "mean_difference": 2.77, "mean_absolute_difference_as_percent_of_the_mean_size": 5.4, "mean_absolute_difference_in_changes_between_members_as_percent_of_their_mean_size": 4.3}}}]}